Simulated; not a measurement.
{"formula": "Ca3LaMn4O12", "space_group": "Pm", "property": "magnetic moments under pressure", "method": {"name": "r²SCAN+U (U = 1.7 eV on Mn), from cells of slightly less and more volume with the shape and atoms relaxed, at 0 K", "program": "dft", "known_error": "In our tests of r²SCAN on three strongly magnetic metals, the net moment's fall with pressure was within 12% of the measured one in two of them, but three times too small in YFe₂, and in 29 crystals whose d ln m/d ln V was 1 or more, another meta-GGA found no magnetic order in half, and typically differed by a factor of two in the rest."}, "notes": ["The remaining notes are on the crystal's structure and ground state.", "r²SCAN+U can choose the wrong magnetic order, or give one to a crystal that really has none."], "caution": "The crystal's structure or ground state is in some doubt; see the notes after the results.", "values": {"log_moment_slope_with_log_volume": 0.55, "hydrostatic_bulk_modulus_GPa": 183}, "structure": {"cell": {"a": 5.345, "b": 7.554, "c": 5.362, "beta": 90.3}, "sites": [["Ca", "1a", 0, 0, 0], ["Ca", "1a", 0.4858, 0, 0.4945], ["Ca", "1b", 0.4996, 0.5, 0.4275], ["La", "1b", 0.9891, 0.5, 0.9388], ["Mn", "2c", 0.4928, 0.2446, 0.9614], ["Mn", "2c", 0.9927, 0.2452, 0.4626], ["O", "1a", 0.5649, 0, 0.9398], ["O", "1a", 0.9202, 0, 0.4515], ["O", "1b", 0.0609, 0.5, 0.4631], ["O", "1b", 0.4392, 0.5, 0.9772], ["O", "2c", 0.205, 0.2149, 0.7488], ["O", "2c", 0.2748, 0.2128, 0.2439], ["O", "2c", 0.7095, 0.2885, 0.6785], ["O", "2c", 0.774, 0.2783, 0.1808]], "relaxed_in": "r²SCAN+U (U = 1.7 eV on Mn)", "starting_structure": "a calculated one from the Alexandria database"}, "ground_state": {"method": "r²SCAN+U", "program": "dft", "energy_above_hull_meV_per_atom": 6, "magnetic_order": "ferromagnetic"}, "notes_on_the_results": {"notes": ["With 2% less and more volume (steps of 0.02 in ln V), and the shape and atoms relaxed, in the same magnetic order, the pressure changes by +3.84 and −3.48 GPa, which is a bulk modulus of 183 GPa. Each 1% of volume changes a by 0.30%, b by 0.32% and c by 0.38%, and the angles too.", "The integral of the spin density's size, which is 0.73 μB per atom, changes by −1.04% when squeezed and by +1.16% when stretched, so d ln m/d ln V is 0.55. The net moment doesn't change.", "The remaining notes are on the crystal's structure and ground state.", "The ground state's Fermi level lies about 0.7 eV above a gap of about 0.6 eV, with 1 electron between them for every 20 atoms.", "The crystal comes out as a metal with its U, which suits insulators: a U favours moments, and an order of charges or orbitals that would open a gap can be missed."]}, "run_times": {"this_property": ["r²SCAN+U relaxation in a fixed cell, 7 runs (20 atoms, 392 k-points, spin-polarised): from 1.7 min (2 steps) to 2.8 min (4 steps) on 16 vCPUs (AMD EPYC), summing to 17 min."]}}